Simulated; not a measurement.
{"formula": "V2O3", "space_group": "Iba2", "property": "lattice thermal conductivity", "of": {"temperature_K": 300}, "method": {"name": "the phonons' Boltzmann equation with three-phonon, four-phonon and isotope scattering but none by spins, and wave-like tunnelling between branches, on forces from r²SCAN+U", "program": "The DFT code, phono3py 4.13 and FourPhonon 1.3, with our own scripts for the force constants", "known_error": "Our test against measurement left out runs that failed such a check."}, "notes": ["The forces are those of the antiferromagnetic state that was calculated, at 0 K. Heat that the spins carry is left out, and so is their scattering of phonons. That scattering would lower the lattice's part, above all where the spins are disordered. In our test at 300 K, MnF₂, MnO and MnTe, and NiO and Fe₂O₃ with a U, came out at 0.7 to 1.4 times their measured conductivities, but Cr₂O₃ at 3.4 times.", "An element's sites are numbered in the order in which the structure lists them.", "Wavevectors q are in the reciprocal axes of the conventional cell.", "The remaining notes are on the crystal's structure and ground state.", "The crystal's structure is within 0.1 Å of space group Ibca.", "In our tests on oxides, the gap in r²SCAN with a U missed measured ones by 0.5 eV on average, and was about as often too wide as too narrow.", "r²SCAN+U can choose the wrong magnetic order, or give one to a crystal that really has none.", "With a U, an order of the d orbitals can distort a crystal far more than it really does."], "caution": "Some of these results are doubtful; see the notes after them.", "values": {"conductivity_W_per_m_K": null}, "structure": {"cell": {"a": 9.404, "b": 9.488, "c": 9.328}, "sites": [["V", "4a", 0, 0, 0], ["V", "4b", 0, 0.5, 0.0611], ["V", "8c", 0.0017, 0.2492, 0.2802], ["V", "8c", 0.2168, 0.2499, 0.0297], ["V", "8c", 0.2489, 0.4688, 0.7807], ["O", "8c", 0.0931, 0.3915, 0.9057], ["O", "8c", 0.0944, 0.1076, 0.154], ["O", "8c", 0.1318, 0.3501, 0.6345], ["O", "8c", 0.1328, 0.1482, 0.4271], ["O", "8c", 0.1401, 0.1211, 0.8761], ["O", "8c", 0.1408, 0.3791, 0.1835]], "relaxed_in": "r²SCAN+U (U = 1 eV on V)", "starting_structure": "a calculated one from the Materials Project"}, "ground_state": {"method": "r²SCAN+U", "program": "dft", "energy_above_hull_meV_per_atom": 0, "magnetic_order": "antiferromagnetic", "kind_of_order_is_decided_in_this_method": false}, "notes_on_the_results": {"notes": ["The conductivity isn't settled, since the fitted force constants miss the cubic forces by 26.6%, where the limit is 25%. That is a failure of the fit, which in a magnet or a metal can come of the electrons changing their state as the atoms move.", "The solution itself came to 13.2 W/(m K), as a mean over directions. That and the figures below may be far off, and count as no values. The force constants were fitted to the forces in 70 randomly displaced supercells, with Born charges found by perturbation theory with PBEsol+U, on the crystal as relaxed in that, with a U of 2.4 eV on V.", "By direction, the solution came to 12.8 W/(m K) along a, 13.6 along b and 13.1 along c.", "The heat capacity is 2.97 MJ/(m³ K). In displacements as large as classical thermal motion's, the cubic forces are 16% of the harmonic ones. The strongest bonds set that figure, which says little of a loosely held atom. Over all the modes, most of which carry little heat, the phonons' widths are on average 1.0% of their frequencies. Four-phonon collisions make 2% of the scattering of those that carry the heat.", "Half of the heat is carried by phonons below 82 cm⁻¹, and nine tenths below 205, in a spectrum that reaches 684. Half is carried by free paths of over 73 nm, in modes that hold 0.52% of the heat capacity. Half is carried by phonons that are faster than 4.0 km/s, and half by those that live longer than 16 ps. These medians follow whichever modes still carry the heat, so more scattering can raise them.", "By frequency, in steps of 50 cm⁻¹ from zero, the shares of the heat are 18, 47, 19, 6, 4 and 3%, with 3% above 300. By branch, counted from the lowest at each wavevector, the first 6 carry 23, 19, 33, 3, 3 and 1%, and the other 114 together 18%.", "These are the 8 modes with the largest shares of the heat on this mesh of 250 wavevectors, each with its number of equivalent wavevectors, its frequency, speed and lifetime, and their joint share: branch 3 at q = (0, 1/5, 0), ×2, 57 cm⁻¹, 8.1 km/s, 59 ps, 4.6%; branch 3 at q = (1/5, 0, 0), ×2, 58 cm⁻¹, 8.1 km/s, 57 ps, 4.5%; branch 3 at q = (0, 0, 1/5), ×2, 57 cm⁻¹, 7.9 km/s, 52 ps, 3.9%; branch 3 at q = (1/5, 1/5, 1/5), ×8, 100 cm⁻¹, 7.8 km/s, 12 ps, 2.8%; branch 3 at q = (1/5, 1/5, 0), ×4, 82 cm⁻¹, 7.9 km/s, 21 ps, 2.7%; branch 3 at q = (0, 1/5, 1/5), ×4, 82 cm⁻¹, 7.9 km/s, 20 ps, 2.6%; branch 3 at q = (1/5, 0, 1/5), ×4, 81 cm⁻¹, 7.8 km/s, 18 ps, 2.3%; branch 1 at q = (1/5, 0, 1/5), ×4, 40 cm⁻¹, 3.9 km/s, 67 ps, 2.1%. The modes nearest Γ also stand for the longer waves that the mesh misses, so their shares, and those of the lowest frequencies, depend on the mesh.", "It would be 2% higher without four-phonon scattering, the same with one isotope of each element, and the same by relaxation times, which treat every collision as resisting the flow. Tunnelling between modes gives 7% of it, or 0.96 W/(m K), which is left out of the shares of the heat above. Our own correction for the longest sound waves, which phono3py's mesh samples poorly, gives 15% of the conductivity. In grains of 100 nm, whose walls scatter every phonon, it is 7.52 W/(m K), or 57% as much. That includes 0.97 W/(m K) of tunnelling, which was calculated again with the walls' scattering added to the modes' widths. Of the heat in those grains, tunnelling aside, half is carried below 113 cm⁻¹ and nine tenths below 266, and the lowest three branches carry 59%. With tunnelling, the conductivity within such a grain is 7.32 W/(m K) along a, 7.67 along b and 7.57 along c. Tunnelling isn't calculated again for the mean values without four-phonon scattering and with one isotope of each element, but is held at 0.96 W/(m K).", "By the fitted force constants, the lowest optical mode at Γ is 152 cm⁻¹, with 80% of its kinetic energy on V (40% on V5 and 36% on V3) and 20% on O; and the lowest mode of the waves that double the cell, at q = (1/2, 1/2, 0), is 95 cm⁻¹, with 71% of its kinetic energy on V (19% on V3 and 17% on V4) and 29% on O. A mode can be low because its atoms are heavy, so these shares needn't show which atom is held most loosely.", "A separate calculation of its harmonic spectrum, by frozen waves, found no imaginary mode at its own wavevectors.", "The remaining notes are on the crystal's structure and ground state.", "The crystal's relaxation began in space group Ia-3 with 40 atoms in the primitive cell, and didn't keep that symmetry.", "The magnetic order is undecided, since the lowest states are too close to rank with confidence."]}, "run_times": {"this_property": ["Drawing of randomly displaced supercells: 5 s on 4 vCPUs (AMD EPYC).", "r²SCAN+U single point, 72 runs (spin-polarised): from 96 s (120 atoms, 4 k-points) to 31 min (120 atoms, 18 k-points) on 16 vCPUs (AMD EPYC), summing to 11 h.", "r²SCAN+U single point, 2 runs (200 atoms, 12 k-points, spin-polarised): 17 to 31 min each on 32 vCPUs (AMD EPYC).", "PBEsol+U single point, 4 runs (40 atoms, spin-polarised): from 19 s (3×3×3 k-mesh) to 97 s (128 k-points) on 16 vCPUs (AMD EPYC), summing to 3.6 min.", "PBEsol+U search for the lowest filling of the orbitals (40 atoms, 2×2×2 k-mesh, spin-polarised, light settings): 2.2 min on 16 vCPUs (AMD EPYC).", "PBEsol+U relaxation (40 atoms, 45 k-points, spin-polarised, 6 steps): 71 s on 16 vCPUs (AMD EPYC).", "PBEsol+U single point with band energies, 2 runs (40 atoms, 96 k-points, spin-polarised): 64 s (bands at 25 k-points) and 2.5 min (bands at 80 k-points) on 16 vCPUs (AMD EPYC).", "PBEsol+U DFPT permittivity and Born charges with their ground state (40 atoms, 4×4×4 k-mesh, 4×4×4 k-mesh for the field's response in a reduced basis, spin-polarised): 14 min on 32 vCPUs (AMD EPYC).", "phono3py and FourPhonon, phonon Boltzmann transport with three-phonon scattering and randomly sampled four-phonon processes, after a fit of force constants to given forces (40 atoms, 250 three-phonon q-points): 20 min on 16 vCPUs (AMD EPYC).", "Together these used 212 vCPU-hours."]}}